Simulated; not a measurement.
{"formula": "La2Bi2Ti3O12", "space_group": "Fmm2", "property": "electric field gradients and quadrupole couplings", "method": {"name": "r²SCAN", "program": "dft", "known_error": "In our tests on 74 crystals, 83 quadrupole couplings of various elements lay typically 10% from the measured ones, and within 25% four times in five, though small ones can be far off."}, "notes": ["The gradients are for atoms at rest. Vzz is the tensor's principal value of largest size. A coupling is the size of eQVzz/h, for the isotope's tabulated quadrupole moment Q (Stone, IAEA, INDC(NDS)-0833, 2021, and for Bi arXiv:2503.19488). A site's number counts its element's sites in the structure's order. The gradients are calculated with harder PAW data than usual, which can change the gradients at elements other than Bi by about a tenth.", "Spin–orbit coupling is left out, which can move the gradients at and beside Bi. In our tests it moved some heavy elements' by next to nothing, and Bi's in Bi₂Se₃ by over half."], "caution": "Some of these results are doubtful; see the notes after them.", "values": {"sites": {"La": {"Vzz_1e21_V_per_m2": 1.93, "asymmetry": 0.15, "isotope": "139La", "quadrupole_coupling_size_MHz": 9.63, "highest_NQR_line_MHz": 2.06}, "Bi": {"Vzz_1e21_V_per_m2": -45.1, "asymmetry": 0.18, "Vzz_axis": "at 39° to its shortest bond (to O)", "isotope": "209Bi", "quadrupole_coupling_size_MHz": 461, "highest_NQR_line_MHz": 76.6}, "Ti1": {"Vzz_1e21_V_per_m2": -0.94, "asymmetry": 0.07, "isotope": "49Ti", "quadrupole_coupling_size_MHz": 5.63, "highest_NQR_line_MHz": 1.21}, "Ti2": {"Vzz_1e21_V_per_m2": -1.38, "asymmetry": 0.64, "isotope": "49Ti", "quadrupole_coupling_size_MHz": 8.23, "highest_NQR_line_MHz": 1.69}, "O1": {"Vzz_1e21_V_per_m2": 3.41, "asymmetry": 0.82, "isotope": "17O", "quadrupole_coupling_size_MHz": 2.11, "highest_NQR_line_MHz": 0.575}, "O2": {"Vzz_1e21_V_per_m2": -0.31, "asymmetry": 0.06, "isotope": "17O", "quadrupole_coupling_size_MHz": 0.195, "highest_NQR_line_MHz": 0.058}, "O3": {"Vzz_1e21_V_per_m2": -2.84, "asymmetry": 0.59, "isotope": "17O", "quadrupole_coupling_size_MHz": 1.76, "highest_NQR_line_MHz": 0.498}, "O4": {"Vzz_1e21_V_per_m2": 0.101, "asymmetry": 0.86, "isotope": "17O", "quadrupole_coupling_size_MHz": 0.062, "highest_NQR_line_MHz": 0.017}, "O5": {"Vzz_1e21_V_per_m2": 2.19, "asymmetry": 0.37, "isotope": "17O", "quadrupole_coupling_size_MHz": 1.35, "highest_NQR_line_MHz": 0.396}}}, "structure": {"cell": {"a": 5.429, "b": 33.075, "c": 5.439}, "sites": [["La", "8c", 0, 0.0651, 0], ["Bi", "8c", 0, 0.2115, 0.0832], ["Ti", "4a", 0, 0, 0.4989], ["Ti", "8c", 0, 0.1274, 0.5019], ["O", "8b", 0.25, 0.25, 0.2968], ["O", "8c", 0, 0.0583, 0.4973], ["O", "8c", 0, 0.181, 0.4877], ["O", "8d", 0.2509, 0, 0.7464], ["O", "16e", 0.2497, 0.115, 0.2479]], "relaxed_in": "r²SCAN", "starting_structure": "a calculated one from the Alexandria database"}, "ground_state": {"method": "r²SCAN", "program": "dft", "energy_above_hull_meV_per_atom": 0, "magnetic_order": "none"}, "notes_on_the_results": {"notes": ["By Löwdin's projections, Bi's p orbital along the axis of Vzz holds 0.62 electrons, and the two across it 0.50 each on average. These counts move charge from anions to cations, so they compare only between sites with like neighbours, and to about 0.03 electron. In our tests an imbalance of under 0.2 electron followed the gradient poorly.", "Where the asymmetry is near 1, Vzz's sign and axis say little.", "The remaining notes are on the crystal's structure and ground state.", "Without spin–orbit coupling, a wide gap in r²SCAN of an oxide of Bi is typically within about 10% of the measured edge of absorption."]}, "run_times": {"this_property": ["r²SCAN single point with electric field gradients (19 atoms, 200 k-points, 800 eV cutoff): 92 s on 4 vCPUs (AMD EPYC).", "r²SCAN single point (19 atoms, 200 k-points): 55 s on 4 vCPUs (AMD EPYC).", "Together these used 9.8 vCPU-minutes."]}}